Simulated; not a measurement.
{"formula": "Zn2Sn", "space_group": "Cmcm", "property": "plasma frequency and Fermi velocity", "method": {"name": "r²SCAN", "program": "The DFT code and BoltzTraP2 26.3.1", "known_error": "In our tests on 28 metals, its plasma frequencies missed the measured ones by 13% in the median and were mostly too high, most of all in the magnets Fe and FeSn, at 1.7 and 2.6 times the measured."}, "notes": ["BoltzTraP2 interpolated the bands from 308 irreducible k-points. The sums over the Fermi surface are at 300 K, without spin–orbit coupling. The plasma frequency is Drude's, unscreened. All electrons are taken to have one mean free path λ, which isn't calculated. Correlations that make electrons heavier are left out.", "The remaining notes are on the crystal's structure and ground state.", "r²SCAN puts grey tin, the reference for Sn, about 0.1 eV per atom too far below white tin, the metal (against the real difference in Mehl et al., arXiv:2010.07168). So a metal's formation energy can be about 0.1 eV too high for each Sn atom, as our fit to measured intermetallics also finds, with a wide scatter. That changes its energy above the hull only where elemental Sn is a competing phase."], "structure": {"cell": {"a": 3.274, "b": 12.55, "c": 5.458}, "sites": [["Zn", "4a", 0, 0, 0], ["Zn", "4c", 0, 0.3716, 0.25], ["Sn", "4c", 0, 0.6748, 0.25]], "relaxed_in": "r²SCAN", "starting_structure": "a calculated one from the Alexandria database"}, "values": {"plasma_frequency_eV": 8.2, "rms_fermi_velocity_1e5_m_per_s": 12.7, "resistivity_times_mean_free_path_1e-16_ohm_m2": 10.0, "lowest_plasma_frequency_eV": 7.66, "highest_plasma_frequency_eV": 8.98, "resistivity_times_mean_free_path_along_best_axis_1e-16_ohm_m2": 9.04, "resistivity_times_mean_free_path_along_worst_axis_1e-16_ohm_m2": 10.9}, "ground_state": {"method": "r²SCAN", "program": "dft", "energy_above_hull_meV_per_atom": 124, "magnetic_order": "none"}, "notes_on_the_results": {"notes": ["The plasma frequency is 8.98 eV along a, 7.90 along c and 7.66 along b, with a root mean square of 8.20. On their own k-mesh, these sums have 0.30 states per eV and atom at the Fermi level.", "The resistivity times λ is 9.04 × 10⁻¹⁶ Ω m² along a, 10.4 along c and 10.9 along b, with a harmonic mean of 10.0."]}, "run_times": {"this_property": ["r²SCAN single point with band energies (6 atoms, 384 k-points, bands at 136 k-points): 17 s on 4 vCPUs (AMD EPYC).", "r²SCAN single point with band energies, 2 runs (6 atoms, 384 k-points): 5 s (bands at 308 k-points) and 6 s (bands at 320 k-points) on 16 vCPUs.", "BoltzTraP2, band interpolation and Boltzmann transport, 2 runs (6 atoms): 11 s (6 bands, 136 irreducible k-points) and 14 s (7 bands, 308 irreducible k-points) on 4 vCPUs (AMD EPYC).", "Together these used 5.7 vCPU-minutes."]}}